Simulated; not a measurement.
{"formula": "AgIn2SbTe2", "space_group": "I-4m2", "property": "spin–orbit splittings at the band edges", "method": {"name": "r²SCAN with spin–orbit coupling", "program": "dft", "known_error": "In our tests on 11 semiconductors with no atom heavier than tellurium, r²SCAN's split-off energies were typically 5% under the measured ones (in Carrier and Wei, arXiv:cond-mat/0403409), while its gaps are usually too narrow, and its spin splittings have had only one test against measurement (Sakano et al., arXiv:1205.3005)."}, "notes": ["The bands, and so the gap, were made self-consistent with spin–orbit coupling, with no atom moved.", "The remaining notes are on the crystal's structure and ground state.", "r²SCAN+rVV10 puts Cu's and Ag's filled d levels too high, so such a compound's gap is typically 0.6 to 1.1 eV too narrow, and can close.", "With spin–orbit coupling a gap in r²SCAN+rVV10 is usually too narrow, so it needn't be nearer the real one than the gap without."], "values": {"r²SCAN_gap_without_the_coupling_eV": 0.14, "r²SCAN_gap_with_the_coupling_eV": 0.0}, "structure": {"cell": {"a": 4.563, "c": 19.538}, "sites": [["Ag", "2a", 0, 0, 0], ["In", "4e", 0, 0, 0.3338], ["Sb", "2c", 0, 0.5, 0.25], ["Te", "4f", 0, 0.5, 0.5804]], "relaxed_in": "r²SCAN+rVV10", "starting_structure": "a calculated one, made by putting other elements into a structure from the Materials Project or the Crystallography Open Database and relaxing it with the learned potential PET-OMat"}, "ground_state": {"method": "r²SCAN+rVV10", "program": "dft", "energy_above_hull_meV_per_atom": 17, "magnetic_order": "none"}, "notes_on_the_results": {"notes": ["With the coupling any gap is under 0.05 eV in this functional, so there are no band edges to tell of.", "HSE06 with the coupling keeps a gap, of 0.27 eV."]}, "run_times": {"this_property": ["r²SCAN single point, 2 runs (6 atoms): 9 s (243 k-points) and 13 s (75 k-points) on 4 vCPUs.", "r²SCAN single point with band energies, 3 runs (6 atoms, 100 k-points): from 10 s (bands at 3 k-points) to 41 s (bands at 65 k-points) on 4 vCPUs (Intel Xeon), summing to 62 s.", "r²SCAN+SOC single point with band energies (6 atoms, 72 k-points, with a search for the band edges): 85 s on 16 vCPUs (AMD EPYC).", "Together these used 28 vCPU-minutes."]}}